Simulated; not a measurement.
{"material": "amorphous SiO₂/largely crystalline HfO₂ with an oxide layer of 50% Lu and 50% Yb", "family": "dipole layers between amorphous silica and largely crystalline hafnia", "design": {"dopant": "Lu", "codopant": "Yb", "share": 50}, "added_cations_1e14_per_cm2": {"Lu": 3.63, "Yb": 3.63}, "method": "Learned potentials made this structure. NEP89 quenched the two films, and PET-MAD relaxed them, and then, with every mass set to 25 u, melted the middle of the stack at 5000 K, held it at 3200 K for 4.5 ps, cooled it to 1400 K in 9 ps and then to 100 K, and relaxed it. r²SCAN in VASP at 420 eV (PAW, Γ point, dipole correction) then relaxed it for up to 12 steps, towards 0.12 eV/Å. Atoms tagged 0 stayed where the potentials put them, and those tagged 2 moved as one body. A threshold shift is the vacuum step of a blank, which is the same stack with a layer of HfO₂, less this stack's. The learned potential is poor for open 4f shells, so it melted Lu in place of Yb, and only the DFT relaxation tells the two apart. There Yb is trivalent, with its 4f electrons held in the core, so their levels are left out of the gap. Our DFT code has no PAW file of Eu, Gd or Yb with 4f in the core, so VASP calculated these cells. The undoped ones are our DFT code's.", "check_against_measurements": "This method missed its check: for six elements, differences between mean shifts were 0.32 V off, where 0.25 was allowed and predicting no change gives 0.44. That supports a large change's direction, and not its size. The other quantities are unchecked. No measured shift was compared for Lu. No measured shift was compared for Yb.", "limits": "There is no silicon channel, gate metal or fixed charge, and the layer was put at the interface by hand. The potentials have no explicit long-range electrostatics. PET-MAD's energies favour large dipoles more than r²SCAN's do, so it probably exaggerates differences between layers. The slab's free faces can set its gap. The melt's height is fixed by an assumed volume for each oxide, which the added thickness mostly repeats.", "note": "This is one small glass. Its step scatters from glass to glass by 0.6 to 1.2 V, depending on the layer, so only the mean of many is a prediction. A state's shares are of its weight inside VASP's PAW spheres, and another division would give other shares.", "zero_of_the_shifts": "The blank only adds HfO₂ to HfO₂, which should shift nothing, yet its vacuum step lies 0.26 ± 0.05 V from that of the stack with no layer, for an unknown cause. So the zero of these shifts is unsure by about that much, and those from the blank were mostly more negative than the measured ones.", "threshold_shift_of_all_cells_V": {"mean": -0.288, "standard_error": 0.083, "cells": 128, "mean_from_the_stack_with_no_layer": -0.023}, "r2SCAN": {"vacuum_step_hafnia_less_silica_eV": -0.059, "slab_gap_eV": 4.207, "highest_filled_state_shares": {"Si": 0.0, "O": 0.94, "Hf": 0.06, "Lu": 0.0, "Yb": 0.0}, "lowest_empty_state_shares": {"Si": 0.15, "O": 0.42, "Hf": 0.16, "Lu": 0.1, "Yb": 0.18}, "threshold_shift_V": -2.033, "largest_force_left_eV_per_angstrom": 0.19, "dopants": {"Lu": {"effective_coordination_number": 5.63, "oxygen_bond_angstrom": 2.234, "share_of_its_oxygens_on_Si": 0.62, "share_of_its_oxygens_on_Hf": 0.48}, "Yb": {"effective_coordination_number": 5.39, "oxygen_bond_angstrom": 2.207, "share_of_its_oxygens_on_Si": 0.59, "share_of_its_oxygens_on_Hf": 0.45}}, "Si_O_Si_bridges": 39, "oxygens_on_one_Si": 18, "O_O_bonds": 0}, "structure_from_the_learned_potentials": {"cell_angstrom": [10.5, 10.5, 29.0], "elements": "Si O Si Si Si O O O O Si O O Si O O O O O Si O O Si O O Si Si O Si O Si O O O O Si O O Si O Si O O O Si Si O Si Si Si O Si O O O Si O O O O O O O O Si O O O O O Si O O O Hf Hf Hf Hf Hf Hf O Hf O Hf O O O O O Hf Hf O O O O Hf O O O Hf O O O O O Hf O O O O Hf Hf Hf Hf O O O O O O O O Hf O Hf O O O Hf O O O O Hf O O O O Hf O Hf O O Hf O O O O Lu Lu Yb O O O Lu O O Yb Yb O O Lu O O Yb", "tags": "11110110001110111110001100100110001001000111100100111100011001000011011112122121111121212221122221111212121121221211221111211221112211222222122211111111111111111111", "positions_angstrom": [[3.421, 6.907, 13.069], [1.822, 10.303, 14.704], [8.49, 7.989, 14.675], [2.664, 7.898, 9.551], [8.864, 7.868, 6.563], [4.522, 2.89, 11.79], [2.025, 7.794, 11.01], [5.533, 2.681, 6.9], [7.373, 4.471, 6.26], [2.384, 2.802, 9.116], [5.069, 0.34, 10.935], [9.215, 3.615, 10.441], [0.043, 2.943, 14.307], [10.433, 10.126, 8.791], [3.391, 9.362, 9.55], [8.846, 0.699, 10.161], [6.572, 8.111, 10.301], [3.151, 1.548, 9.825], [7.91, 7.553, 9.632], [9.747, 3.645, 5.611], [7.304, 3.575, 8.704], [9.928, 2.061, 5.991], [9.629, 7.427, 13.657], [1.793, 9.175, 19.823], [4.35, 5.27, 9.02], [6.373, 3.944, 7.411], [3.578, 5.523, 12.199], [0.784, 9.171, 7.779], [3.167, 4.187, 8.901], [0.156, 3.729, 11.233], [0.199, 2.914, 12.652], [6.188, 0.344, 5.881], [8.029, 0.079, 7.727], [1.421, 7.861, 8.464], [4.794, 4.488, 11.84], [2.064, 2.247, 7.652], [4.922, 0.519, 8.234], [5.93, 3.99, 14.529], [10.311, 8.581, 6.642], [8.949, 4.845, 6.393], [3.718, 6.763, 9.1], [1.469, 2.674, 15.129], [8.677, 9.488, 15.22], [8.54, 4.499, 9.282], [4.113, 0.291, 9.577], [1.906, 10.106, 7.096], [2.13, 1.106, 6.519], [9.214, 9.943, 11.205], [5.07, 1.144, 6.734], [5.334, 5.141, 7.751], [4.763, 1.362, 12.265], [6.916, 7.723, 14.051], [8.056, 9.899, 12.314], [8.136, 5.954, 9.921], [7.746, 10.481, 6.121], [3.649, 1.097, 5.936], [9.071, 6.394, 5.888], [1.841, 7.15, 13.522], [5.235, 4.946, 10.354], [9.815, 1.931, 7.62], [0.899, 1.515, 5.52], [3.371, 0.877, 12.909], [9.45, 4.824, 7.95], [9.256, 0.728, 8.559], [8.181, 7.773, 8.048], [7.981, 8.925, 5.681], [6.335, 5.415, 15.35], [9.137, 8.361, 10.453], [8.751, 1.072, 5.404], [5.762, 6.927, 15.012], [3.572, 4.398, 17.55], [1.174, 3.063, 10.141], [1.685, 6.426, 19.947], [7.022, 9.277, 23.167], [1.586, 7.896, 18.258], [8.772, 6.693, 22.068], [5.27, 1.441, 22.066], [3.425, 5.226, 19.392], [5.27, 6.69, 22.069], [5.918, 4.577, 13.0], [6.963, 4.836, 19.523], [0.039, 1.216, 17.771], [8.889, 2.312, 18.3], [0.898, 8.039, 16.191], [1.769, 0.072, 23.536], [8.787, 3.871, 19.766], [0.025, 5.284, 21.589], [1.673, 4.006, 19.147], [0.021, 9.28, 23.168], [1.77, 6.691, 22.073], [0.017, 0.034, 21.584], [8.947, 1.119, 19.901], [2.086, 9.877, 17.541], [3.519, 0.029, 21.582], [0.021, 4.027, 23.17], [7.022, 2.554, 21.778], [1.768, 2.878, 23.593], [8.776, 6.92, 15.946], [8.712, 7.492, 18.151], [10.042, 9.021, 18.3], [8.753, 6.522, 19.914], [8.772, 8.129, 23.595], [9.597, 1.702, 14.796], [5.27, 0.07, 23.538], [5.38, 7.531, 18.233], [0.022, 7.81, 21.778], [0.19, 9.772, 11.851], [5.169, 3.954, 19.495], [8.769, 0.07, 23.542], [3.165, 0.199, 19.031], [8.772, 1.442, 22.067], [3.521, 9.277, 23.166], [0.184, 0.044, 19.504], [1.77, 8.131, 23.596], [5.323, 6.421, 19.92], [1.714, 5.242, 16.032], [7.023, 0.027, 21.582], [3.52, 7.803, 21.78], [7.151, 8.764, 18.328], [0.001, 6.43, 18.008], [1.746, 1.298, 19.942], [6.203, 0.027, 17.889], [0.02, 2.562, 21.775], [0.6, 6.457, 15.111], [7.102, 6.114, 17.925], [7.022, 7.804, 21.779], [8.768, 5.32, 23.539], [1.745, 3.542, 17.09], [5.371, 0.623, 16.196], [5.113, 1.246, 19.042], [5.271, 2.878, 23.592], [3.517, 5.277, 21.586], [10.483, 5.053, 19.491], [7.204, 3.514, 17.753], [7.018, 5.278, 21.584], [3.52, 2.554, 21.778], [5.269, 5.319, 23.542], [3.519, 4.026, 23.169], [8.772, 2.878, 23.595], [1.768, 1.443, 22.064], [3.026, 1.863, 17.291], [5.271, 8.129, 23.593], [7.021, 4.026, 23.167], [1.77, 5.321, 23.549], [3.411, 6.941, 18.14], [5.959, 0.9, 13.24], [10.056, 3.856, 17.493], [7.551, 0.988, 14.885], [0.127, 7.258, 11.729], [2.123, 9.659, 12.775], [5.588, 7.85, 16.268], [4.669, 3.197, 15.11], [7.822, 0.986, 17.151], [3.336, 1.28, 15.185], [4.04, 8.355, 12.591], [4.344, 6.594, 14.364], [8.324, 4.677, 16.192], [6.117, 9.132, 12.056], [0.41, 5.279, 11.47], [9.967, 4.469, 14.71], [0.294, 10.214, 16.155], [7.288, 3.182, 14.881], [4.652, 9.299, 18.675], [5.005, 2.904, 17.559]]}, "structure_after_r2SCAN": {"cell_angstrom": [10.5, 10.5, 29.0], "elements": "Si O Si Si Si O O O O Si O O Si O O O O O Si O O Si O O Si Si O Si O Si O O O O Si O O Si O Si O O O Si Si O Si Si Si O Si O O O Si O O O O O O O O Si O O O O O Si O O O Hf Hf Hf Hf Hf Hf O Hf O Hf O O O O O Hf Hf O O O O Hf O O O Hf O O O O O Hf O O O O Hf Hf Hf Hf O O O O O O O O Hf O Hf O O O Hf O O O O Hf O O O O Hf O Hf O O Hf O O O O Lu Lu Yb O O O Lu O O Yb Yb O O Lu O O Yb", "tags": "11110110001110111110001100100110001001000111100100111100011001000011011112122121111121212221122221111212121121221211221111211221112211222222122211111111111111111111", "positions_angstrom": [[3.309, 6.926, 12.948], [1.618, 10.422, 14.511], [8.379, 8.073, 14.453], [2.674, 7.901, 9.534], [8.864, 7.868, 6.563], [4.483, 2.884, 11.777], [2.03, 7.775, 10.982], [5.533, 2.681, 6.9], [7.373, 4.471, 6.26], [2.384, 2.802, 9.116], [5.037, 0.352, 10.952], [9.193, 3.597, 10.433], [-0.016, 2.973, 14.24], [10.433, 10.126, 8.791], [3.389, 9.37, 9.534], [8.827, 0.703, 10.146], [6.542, 8.107, 10.271], [3.126, 1.535, 9.823], [7.888, 7.547, 9.623], [9.747, 3.645, 5.611], [7.304, 3.575, 8.704], [9.928, 2.061, 5.991], [9.527, 7.492, 13.464], [1.706, 9.437, 19.43], [4.35, 5.27, 9.02], [6.373, 3.944, 7.411], [3.483, 5.524, 12.096], [0.784, 9.171, 7.779], [3.167, 4.187, 8.901], [0.145, 3.735, 11.196], [0.2, 2.915, 12.601], [6.188, 0.344, 5.881], [8.029, 0.079, 7.727], [1.421, 7.861, 8.464], [4.718, 4.492, 11.799], [2.064, 2.247, 7.652], [4.922, 0.519, 8.234], [5.83, 4.029, 14.454], [10.311, 8.581, 6.642], [8.949, 4.845, 6.393], [3.718, 6.763, 9.1], [1.395, 2.697, 15.087], [8.522, 9.559, 15.058], [8.535, 4.499, 9.284], [4.112, 0.297, 9.583], [1.906, 10.106, 7.096], [2.13, 1.106, 6.519], [9.186, 9.923, 11.161], [5.07, 1.144, 6.734], [5.334, 5.141, 7.751], [4.764, 1.378, 12.303], [6.809, 7.719, 13.856], [8.021, 9.834, 12.248], [8.122, 5.952, 9.912], [7.746, 10.481, 6.121], [3.649, 1.097, 5.936], [9.071, 6.394, 5.888], [1.735, 7.192, 13.41], [5.236, 4.936, 10.337], [9.815, 1.931, 7.62], [0.899, 1.515, 5.52], [3.422, 0.856, 13.006], [9.45, 4.824, 7.95], [9.256, 0.728, 8.559], [8.181, 7.773, 8.048], [7.981, 8.925, 5.681], [6.204, 5.472, 15.269], [9.127, 8.352, 10.403], [8.751, 1.072, 5.404], [5.644, 6.972, 14.862], [3.5, 4.578, 17.335], [1.15, 3.058, 10.102], [1.594, 6.695, 19.643], [6.916, 9.498, 22.878], [1.559, 8.123, 17.914], [8.666, 6.914, 21.779], [5.164, 1.663, 21.776], [3.359, 5.483, 19.126], [5.164, 6.912, 21.78], [5.845, 4.638, 12.938], [6.896, 5.062, 19.273], [0.006, 1.43, 17.569], [8.856, 2.54, 18.099], [0.804, 8.235, 15.923], [1.663, 0.293, 23.247], [8.725, 4.106, 19.531], [-0.081, 5.506, 21.299], [1.601, 4.264, 18.939], [-0.084, 9.501, 22.878], [1.664, 6.913, 21.783], [-0.088, 0.255, 21.294], [8.804, 1.301, 19.641], [2.204, 10.09, 17.124], [3.413, 0.25, 21.292], [-0.085, 4.249, 22.88], [6.916, 2.776, 21.488], [1.663, 3.099, 23.304], [8.69, 7.01, 15.721], [8.653, 7.702, 17.872], [9.983, 9.265, 17.965], [8.718, 6.766, 19.635], [8.666, 8.35, 23.306], [9.521, 1.731, 14.719], [5.164, 0.291, 23.249], [5.327, 7.801, 18.014], [-0.084, 8.031, 21.488], [0.179, 9.772, 11.754], [5.098, 4.23, 19.258], [8.663, 0.292, 23.253], [3.096, 0.442, 18.782], [8.666, 1.663, 21.778], [3.415, 9.499, 22.877], [0.08, 0.238, 19.262], [1.665, 8.353, 23.307], [5.233, 6.666, 19.654], [1.644, 5.369, 15.839], [6.917, 0.249, 21.293], [3.414, 8.025, 21.491], [7.108, 8.971, 18.173], [-0.068, 6.652, 17.692], [1.627, 1.49, 19.682], [6.241, 0.298, 18.023], [-0.086, 2.783, 21.485], [0.468, 6.566, 15.011], [7.051, 6.34, 17.698], [6.916, 8.025, 21.489], [8.662, 5.541, 23.25], [1.684, 3.708, 16.941], [5.339, 0.822, 16.323], [5.046, 1.512, 19.087], [5.165, 3.099, 23.302], [3.411, 5.498, 21.297], [10.407, 5.305, 19.221], [7.14, 3.687, 17.57], [6.912, 5.5, 21.294], [3.414, 2.776, 21.489], [5.163, 5.54, 23.252], [3.414, 4.247, 22.88], [8.666, 3.1, 23.306], [1.662, 1.665, 21.775], [2.982, 2.053, 17.264], [5.165, 8.35, 23.303], [6.915, 4.247, 22.878], [1.665, 5.542, 23.259], [3.368, 7.184, 17.86], [6.002, 0.919, 13.216], [10.009, 4.072, 17.3], [7.442, 1.089, 14.895], [0.123, 7.258, 11.658], [2.088, 9.714, 12.684], [5.515, 7.995, 16.045], [4.587, 3.199, 15.012], [7.813, 1.152, 17.034], [3.184, 1.161, 15.291], [3.988, 8.37, 12.519], [4.218, 6.601, 14.256], [8.24, 4.806, 16.007], [6.074, 9.121, 12.027], [0.39, 5.293, 11.388], [9.886, 4.496, 14.579], [0.108, 10.4, 15.948], [7.221, 3.262, 14.774], [4.633, 9.561, 18.514], [4.939, 3.076, 17.427]]}, "run_times": ["melt and quench of 2 cells with the learned potential PET-MAD, 64 runs (164 atoms): 2,031 to 5,452 s each on 4 vCPUs (AMD EPYC, Intel Xeon).", "r²SCAN relaxation in VASP, 128 runs (164 atoms): 2,058 to 8,592 s each on 16 vCPUs (AMD EPYC, Intel Xeon).", "HSE06 single point in VASP, 4 runs (164 atoms): 1,301 to 2,022 s each on 16 vCPUs (AMD EPYC, Intel Xeon)."]}